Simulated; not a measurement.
{"formula": "MgFe2O2(BO3)", "space_group": "Pbam", "property": "effective masses", "method": {"name": "r²SCAN+U without spin–orbit coupling or phonons, as the bare bands' conductivity masses, averaged over each edge's carriers at 300 K", "program": "The DFT code and BoltzTraP2 26.3.1"}, "notes": ["A carrier's mass is the harmonic mean over directions.", "The distance to the next band is the least at one k-point, among the states within 0.1 eV of the edge.", "The moments are held in their order, which a real crystal may have lost at 300 K. Another order, even of nearly the same energy, can halve or double a heavy mass.", "Values are capped at 50 mₑ. A heavier mass is only rough, and the interpolation's noise can make it far too light.", "These masses can depend strongly on the U, and with the same U two codes differed by a quarter in one of our tests. Real carriers in such a crystal may hop as small polarons, which are left out.", "The remaining notes are on the crystal's structure and ground state.", "In our tests on oxides, the gap in r²SCAN with a U missed measured ones by 0.5 eV on average, and was about as often too wide as too narrow.", "r²SCAN+U can choose the wrong magnetic order, or give one to a crystal that really has none."], "caution": "Some of these results are doubtful; see the notes after them.", "values": {"electron_mass_mₑ": "over 50", "electron_masses_by_direction_mₑ": {"along c": 20, "along b": "over 50", "along a": "over 50"}, "electron_density_of_states_mass_mₑ": 20, "effective_density_of_conduction_states_at_300_K_per_cm3": 2.3e+21, "distance_to_the_next_conduction_band_of_its_spin_eV": 0.0, "hole_mass_mₑ": 26, "hole_masses_by_direction_mₑ": {"along c": 13, "along a": 26, "along b": "over 50"}, "hole_density_of_states_mass_mₑ": 15, "effective_density_of_valence_states_at_300_K_per_cm3": 1.5e+21, "distance_to_the_next_valence_band_of_its_spin_eV": 0.0}, "structure": {"cell": {"a": 9.336, "b": 12.322, "c": 3.058}, "sites": [["Mg", "4g", 0.0013, 0.2769, 0], ["Fe", "2a", 0, 0, 0], ["Fe", "2d", 0, 0.5, 0.5], ["Fe", "4h", 0.2435, 0.8886, 0.5], ["B", "4h", 0.2327, 0.1427, 0.5], ["O", "4g", 0.1101, 0.8596, 0], ["O", "4g", 0.1149, 0.4203, 0], ["O", "4h", 0.1198, 0.6479, 0.5], ["O", "4h", 0.1523, 0.2373, 0.5], ["O", "4h", 0.1618, 0.0449, 0.5]], "relaxed_in": "r²SCAN+U (U = 2.5 eV on Fe)", "starting_structure": "a calculated one from the Materials Project"}, "ground_state": {"method": "r²SCAN+U", "program": "dft", "energy_above_hull_meV_per_atom": 0, "magnetic_order": "antiferromagnetic"}, "notes_on_the_results": {"notes": ["Electrons: 20.4 mₑ along c, 660 along b and 1500 along a, with a harmonic mean of 59. Their density-of-states mass, with all bands and valleys, is 20.2 mₑ. Two bands of one spin meet at the edge, to within 5 meV.", "Holes: 12.8 mₑ along c, 26.5 along a and 10000 along b, with a harmonic mean of 25.9. Their density-of-states mass, with all bands and valleys, is 15.0 mₑ. Two bands of one spin meet at the edge, to within 5 meV.", "The magnetic cell is twice as large as the crystal's primitive cell. That folds the bands, so the next band can be the same one, brought from another wavevector.", "The remaining notes are on the crystal's structure and ground state.", "In its magnetic order, a distortion shifts atoms by up to 0.02 Å, which is averaged out in the structure that is given."], "on_the_method": {"known_error": "We have no test on magnets or on bands as narrow as its electrons' and holes', whose masses depend strongly on the functional and the U, and whose real carriers often hop as small polarons."}}, "run_times": {"this_property": ["r²SCAN+U single point with band energies, 7 runs (72 atoms, 72 k-points, spin-polarised): from 74 s (bands at 1 k-point) to 8.9 min (bands at 160 k-points) on 16 vCPUs (AMD EPYC), summing to 39 min.", "BoltzTraP2, band interpolation and Boltzmann transport (72 atoms, 32 bands, 24 irreducible k-points): 5 s on 4 vCPUs (Intel Xeon).", "Together these used 10 vCPU-hours."]}}